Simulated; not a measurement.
{"formula": "Nb2AuC", "space_group": "R-3m", "property": "Bader charges", "method": {"name": "r²SCAN, with Bader's analysis of the density", "program": "our DFT code", "known_error": "In our tests on over 100 crystals, our DFT code's and VASP's mean charges of an element differed by 0.01 e in the median, and by about 0.3 e at most, in perchlorates, where our DFT code's match a calculation with all the electrons."}, "notes": ["A Bader charge is not an oxidation state: in a salt it's usually smaller, and in an alloy it also counts how the atoms share the space.", "Our own script averages the atoms' charges, and gives any maximum of the density on a bond between two like atoms of a non-metal or metalloid to those atoms.", "Electrons between the atoms, as in an electride, count as an atom's unless the density has a maximum there.", "The values leave out spin–orbit coupling."], "values": {"mean_charges_e": {"Nb": 1.46, "Au": -1.01, "C": -1.91}, "mean_basin_volumes_Å3": {"Nb": 13.0, "Au": 22.9, "C": 11.2}}, "structure": {"cell": {"a": 3.165, "c": 20.787}, "sites": [["Nb", "6c", 0, 0, 0.2234], ["Au", "3a", 0, 0, 0], ["C", "3b", 0, 0, 0.5]], "relaxed_in": "r²SCAN", "starting_structure": "a calculated one from the Open Quantum Materials Database"}, "ground_state": {"method": "r²SCAN", "program": "our DFT code", "energy_above_hull_meV_per_atom": 0, "magnetic_order": "none"}, "run_times": {"this_property": ["Our DFT code, r²SCAN single point with Bader charges (4 atoms, 4,624 k-points): 21 s on 4 vCPUs (AMD EPYC)."]}}